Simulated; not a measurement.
{"formula": "Nb4Ni2C", "space_group": "Fd-3m", "property": "electric field gradients and quadrupole couplings", "method": {"name": "r²SCAN", "program": "our DFT code", "known_error": "In our tests on 74 crystals, 83 quadrupole couplings of various elements lay typically 10% from the measured ones, and within 25% four times in five, though small ones can be far off."}, "notes": ["The gradients are for atoms at rest. Vzz is the tensor's principal value of largest size. A coupling is the size of eQVzz/h, for the isotope's tabulated quadrupole moment Q (Stone, IAEA, INDC(NDS)-0833, 2021). A site's number counts its element's sites in the structure's order.", "The gradient at Ni is less sure than the known error says. In our repeats of gradients over 0.3 × 10²¹ V/m² that passed our other checks, our DFT code's and VASP's sizes differed by over a quarter at 17 of 48 sites of Ni and 12 of 44 of Ir, against 4% of all others."], "caution": "Some of these results are doubtful; see the notes after them.", "values": {"sites": {"Nb1": {"Vzz_1e21_V_per_m2": -2.48, "asymmetry": 0.0, "Vzz_axis": "along ⟨111⟩", "isotope": "93Nb", "quadrupole_coupling_size_MHz": 19.2, "highest_NQR_line_MHz": 3.2}, "Nb2": {"Vzz_1e21_V_per_m2": -11.2, "asymmetry": 0.13, "Vzz_axis": "along ⟨110⟩", "isotope": "93Nb", "quadrupole_coupling_size_MHz": 86.9, "highest_NQR_line_MHz": 14.5}, "Ni": {"Vzz_1e21_V_per_m2": -4.01, "asymmetry": 0.0, "isotope": "61Ni", "quadrupole_coupling_size_MHz": 15.7, "highest_NQR_line_MHz": 7.86}, "C": {"Vzz_1e21_V_per_m2": -0.12, "asymmetry": 0.0}}}, "structure": {"origin_choice": 2, "cell": {"a": 11.66}, "sites": [["Nb", "16c", 0, 0, 0], ["Nb", "48f", 0.4414, 0.125, 0.125], ["Ni", "32e", 0.2038, 0.2038, 0.2038], ["C", "16d", 0.5, 0.5, 0.5]], "relaxed_in": "r²SCAN", "starting_structure": "a calculated one from the Materials Project"}, "ground_state": {"method": "r²SCAN", "program": "our DFT code", "energy_above_hull_meV_per_atom": 0, "magnetic_order": "none"}, "notes_on_the_results": {"notes": ["By Löwdin's projections, Nb1's d orbitals hold 4.50 electrons, and dxy + dx²−y² − (dxz + dyz)/2 − dz² is −0.07, with z along the axis of Vzz; Nb2's d orbitals hold 4.18 electrons, and dxy + dx²−y² − (dxz + dyz)/2 − dz² is +0.08, with z along the axis of Vzz. These counts move charge from anions to cations, so they compare only between sites with like neighbours, and to about 0.03 electron. A positive imbalance makes Vzz more positive, but uneven p orbitals, which aren't counted, often outweigh it.", "At Ni and C, a coarser mesh of k-points may change the gradient by up to a quarter, or by 0.04 × 10²¹ V/m² where it is small."]}, "run_times": {"this_property": ["Our DFT code, r²SCAN single point with electric field gradients (28 atoms, 7×7×7 k-mesh): 10 s on 16 vCPUs (AMD EPYC).", "Our DFT code, r²SCAN single point with electric field gradients (28 atoms, 5×5×5 k-mesh): 20 s on 4 vCPUs (AMD EPYC).", "Our DFT code, r²SCAN single point (28 atoms, 6×6×6 k-mesh): 44 s on 4 vCPUs (AMD EPYC).", "Together these used 6.9 vCPU-minutes."]}}